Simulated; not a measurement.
{"formula": "CuGaO2", "space_group": "P6_3/mmc", "property": "Bader charges", "method": {"name": "r²SCAN, with Bader's analysis of the density", "program": "our DFT code", "known_error": "In our tests on over 100 crystals, our DFT code's and VASP's mean charges of an element differed by 0.01 e in the median, and by about 0.3 e at most, in perchlorates, where our DFT code's match a calculation with all the electrons."}, "notes": ["A Bader charge is not an oxidation state: in a salt it's usually smaller, and in an alloy it also counts how the atoms share the space.", "Our own script averages the atoms' charges, and gives any maximum of the density on a bond between two like atoms of a non-metal or metalloid to those atoms.", "The remaining notes are on the crystal's structure and ground state.", "r²SCAN puts Cu's and Ag's filled d levels too high, so such a compound's gap is typically 0.8 to 1.5 eV too narrow, and can close."], "structure": {"cell": {"a": 2.966, "c": 11.432}, "sites": [["Cu", "2c", "1/3", "2/3", 0.25], ["Ga", "2a", 0, 0, 0], ["O", "4f", "1/3", "2/3", 0.0882]], "relaxed_in": "r²SCAN", "starting_structure": "a calculated one from the Alexandria database"}, "values": {"mean_charges_e": {"Cu": 0.58, "Ga": 1.99, "O": -1.29}, "mean_basin_volumes_Å3": {"Cu": 14.2, "Ga": 6.9, "O": 11.2}}, "ground_state": {"method": "r²SCAN", "program": "our DFT code", "energy_above_hull_meV_per_atom": 0, "magnetic_order": "none"}, "run_times": {"this_property": ["Our DFT code, r²SCAN single point with Bader charges (8 atoms, 676 k-points): 7 s on 4 vCPUs (AMD EPYC)."]}}